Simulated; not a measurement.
{"formula": "MgNi2Zn", "space_group": "P4/mmm", "property": "plasma frequency and Fermi velocity", "method": {"name": "r²SCAN", "program": "The DFT code and BoltzTraP2 26.3.1", "known_error": "In our tests on 28 metals, its plasma frequencies missed the measured ones by 13% in the median and were mostly too high, most of all in the magnets Fe and FeSn, at 1.7 and 2.6 times the measured."}, "notes": ["BoltzTraP2 interpolated the bands from 900 irreducible k-points. The sums over the Fermi surface are at 300 K, without spin–orbit coupling. The plasma frequency is Drude's, unscreened. All electrons are taken to have one mean free path λ, which isn't calculated. Correlations that make electrons heavier are left out."], "values": {"plasma_frequency_eV": 5.03, "rms_fermi_velocity_1e5_m_per_s": 6.52, "resistivity_times_mean_free_path_1e-16_ohm_m2": 13.4, "lowest_plasma_frequency_eV": 4.39, "highest_plasma_frequency_eV": 6.1, "resistivity_times_mean_free_path_along_best_axis_1e-16_ohm_m2": 8.83, "resistivity_times_mean_free_path_along_worst_axis_1e-16_ohm_m2": 18.2}, "structure": {"cell": {"a": 3.903, "c": 3.255}, "sites": [["Mg", "1a", 0, 0, 0], ["Ni", "2e", 0, 0.5, 0.5], ["Zn", "1c", 0.5, 0.5, 0]], "relaxed_in": "r²SCAN", "starting_structure": "a calculated one from the Alexandria database"}, "ground_state": {"method": "r²SCAN", "program": "dft", "energy_above_hull_meV_per_atom": 44, "magnetic_order": "none"}, "notes_on_the_results": {"notes": ["The plasma frequency is 4.39 eV in the ab plane and 6.10 along c, with a root mean square of 5.03. On their own k-mesh, these sums have 0.28 states per eV and atom at the Fermi level.", "The resistivity times λ is 18.2 × 10⁻¹⁶ Ω m² in the ab plane and 8.83 along c, with a harmonic mean of 13.4."]}, "run_times": {"this_property": ["r²SCAN single point with band energies, 5 runs (4 atoms, 864 k-points): from 6 s (bands at 144 k-points) to 16 s (bands at 900 k-points) on 4 vCPUs, summing to 49 s.", "BoltzTraP2, band interpolation and Boltzmann transport, 3 runs (4 atoms, 4 bands): from 9 s (144 irreducible k-points) to 13 s (900 irreducible k-points) on 4 vCPUs (AMD EPYC), summing to 32 s.", "Together these used 5.4 vCPU-minutes."]}}